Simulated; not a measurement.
{"formula": "Al2Mo3O12", "space_group": "P2_1/c", "property": "the electronic and static permittivities, Born charges and optical vibrations at Γ", "method": {"name": "the dielectric response, starting from the crystal as relaxed in revPBE+D3", "program": "our DFT code", "run_in": "revPBE+D3", "as_run": ["Our DFT code calculated the response to a field and the vibrations at Γ by perturbation theory in revPBE+D3, for the relaxed crystal."], "by_quantity": ["birefringence: revPBE+D3, of the electrons alone, at long wavelengths; in size", "refractive index: revPBE+D3, of the electrons alone, at long wavelengths"], "in_general": "Perturbation theory gives the electronic permittivity and, except in most magnets, the Born charges. Where it can't take the ground state's functional, another stands in. Harmonic vibrations give the ions' part. Against measurements, r²SCAN's electronic permittivity was typically 5% off (HSE06's 2%), at worst 31% high or 66% low, and the top frequency 3%. Across 120 crystals, r²SCAN's static permittivity was typically 4% off below 20, and 21% above. Our DFT code gives the electrons' response and force constants. A repeat uses VASP. Our own scripts take slopes where runs give only forces or Berry phases, impose symmetry and sum rules, find the modes, and apply Gonze and Lee's formulas."}, "notes": ["Our DFT code calculated the response to a field and the vibrations at Γ by perturbation theory in revPBE+D3, for the relaxed crystal."], "caution": "Some of these results are doubtful; see the notes after them.", "values": {"electronic_permittivity": 3.28, "static_permittivity": 7.2, "refractive_index": 1.812, "birefringence": 0.024, "lowest_optical_vibration_at_Γ_in_cm⁻¹": 29, "highest_vibration_at_Γ_without_the_longitudinal_shift_in_cm⁻¹": 1020, "highest_vibration_at_Γ_with_the_longitudinal_shift_in_cm⁻¹": 1020}, "structure": {"cell": {"a": 15.396, "b": 8.969, "c": 15.316, "beta": 109.46}, "sites": [["Al", "4e", 0.0425, 0.041, 0.1736], ["Al", "4e", 0.185, 0.0248, 0.5671], ["Al", "4e", 0.32, 0.5333, 0.4392], ["Al", "4e", 0.4134, 0.5122, 0.8106], ["Mo", "4e", 0.0204, 0.7444, 0.0181], ["Mo", "4e", 0.1389, 0.1292, 0.7774], ["Mo", "4e", 0.2102, 0.6323, 0.8593], ["Mo", "4e", 0.246, 0.1117, 0.1063], ["Mo", "4e", 0.3864, 0.6125, 0.2358], ["Mo", "4e", 0.4868, 0.2467, 0.4948], ["O", "4e", -0.0058, 0.6084, 0.5823], ["O", "4e", 0.0277, 0.6909, 0.4104], ["O", "4e", 0.0539, 0.5029, 0.2794], ["O", "4e", 0.0691, 0.112, 0.5039], ["O", "4e", 0.0934, 0.1875, 0.2664], ["O", "4e", 0.1255, 0.6576, 0.0822], ["O", "4e", 0.118, 0.6046, 0.7544], ["O", "4e", 0.1383, 0.0736, 0.1205], ["O", "4e", 0.175, 0.0939, 0.6815], ["O", "4e", 0.1893, 0.5452, 0.9537], ["O", "4e", 0.2378, 0.1223, 0.8787], ["O", "4e", 0.2282, 0.6733, 0.376], ["O", "4e", 0.2433, 0.2091, 0.5563], ["O", "4e", 0.2696, 0.5287, 0.5361], ["O", "4e", 0.2998, 0.559, 0.1323], ["O", "4e", 0.3128, 0.5571, 0.8506], ["O", "4e", 0.3328, 0.1078, 0.216], ["O", "4e", 0.3665, 0.5444, 0.3362], ["O", "4e", 0.39, 0.6897, 0.7389], ["O", "4e", 0.4132, 0.1054, 1.0029], ["O", "4e", 0.4023, 0.6888, 0.4992], ["O", "4e", 0.4381, 0.1578, 0.3872], ["O", "4e", 0.4923, 0.5378, 0.236], ["O", "4e", 0.499, 0.621, 0.912]], "relaxed_in": "revPBE+D3", "starting_structure": "a measured one from the Crystallography Open Database"}, "notes_on_the_results": {"notes": ["Electronic permittivity ε∞, with the ions held: 3.28 along b, and from 3.24 to 3.33 in the plane of a and c, with a mean of 3.28. Well below the gap and above the vibrations, the mean gives a refractive index of 1.812, and the birefringence is 0.024.", "Born charges in e, as means over directions, with their range over an element's sites: Al +4.27 to +4.51, Mo +3.64 to +3.88, O −1.86 to −1.56.", "Static permittivity, with the ions free and the cell held: 7.32 along b, and from 6.98 to 7.30 in the plane of a and c, with a mean of 7.20. Of the 3.92 that the ions add to the mean, 0.24 comes from the vibration at 420 cm⁻¹ (kinetic energy 55% Al and 38% O). The lowest vibration that adds 0.1 or more is at 323 cm⁻¹ (77% O and 16% Al), and adds 0.12. The polar vibrations' mean frequency, weighted by what each adds and taken over inverse squares, is 343 cm⁻¹. That leaves out those under 97 cm⁻¹, which together add only 0.09.", "Optical vibrations at Γ, without the longitudinal shift, run from 29 to 1020 cm⁻¹, and number 405. The lowest one's kinetic energy is 62% O and 33% Mo, and the highest one's 88% O and 11% Mo. With the field that a long polar wave brings, the highest frequency in any direction is 1020 cm⁻¹."], "on_the_method": {"caveats": ["D3's coefficients change steeply with this crystal's size, which may have given it a false cell, energy, modulus or magnetic order."]}}, "run_times": {"this_calculation": ["Our DFT code, revPBE+D3 DFPT Γ-point phonons, permittivity and Born charges with their ground state (136 atoms, 9 k-points, further k-points of its own for the field's response): 68 min on 16 vCPUs (Intel Xeon)."]}}